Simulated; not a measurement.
{"formula": "CuAuSe4", "space_group": "P2_1/m", "property": "surface energy and band edges", "of": {"face": "(1 0 0)", "terminations": ["half a plane of Cu, with Cu at 0.35 Å beneath it as cut", "half a plane of Cu, with Se at 0.13 Å beneath it as cut"]}, "method": {"name": "r²SCAN on a slab", "program": "dft"}, "notes": ["The cut leaves half of one plane on each side, and a face that ends in a whole plane can have very different values.", "The cut breaks 6.6 Cu–Se (2.40 to 2.46 Å) bonds per nm², for the two new faces together.", "The slab's two sides differ, so its energy and stress are their means, and any pair of numbers is in the order of the terminations.", "The slab is bare and stoichiometric. A learned potential (PET-OMat) chose its cut.", "The values leave out spin–orbit coupling.", "The remaining notes are on the crystal's structure and ground state.", "r²SCAN puts Cu's and Ag's filled d levels too high, so such a compound's gap is typically 0.6 to 1.1 eV too narrow, and can close."], "caution": "Some of these results are doubtful; see the notes after them.", "structure": {"cell": {"a": 4.488, "b": 7.453, "c": 8.124, "beta": 93.62}, "sites": [["Cu", "2e", 0.4605, 0.25, 0.3385], ["Au", "2a", 0, 0, 0], ["Se", "2e", 0.5676, 0.25, 0.632], ["Se", "2e", 0.6541, 0.25, 0.0675], ["Se", "4f", 0.1038, 0.4995, 0.3054]], "relaxed_in": "r²SCAN", "starting_structure": "a measured one from the Crystallography Open Database", "slab": {"atoms": 120, "thickness_A": 22.4, "surface_cell": {"a": 8.12, "b": 14.91, "gamma": 90.0}}}, "values": {"mean_surface_energy_J_per_m2": null, "ionisation_energy_eV": null, "electron_affinity_eV": null}, "ground_state": {"method": "r²SCAN", "program": "dft", "energy_above_hull_meV_per_atom": 0, "magnetic_order": "none"}, "notes_on_the_results": {"notes": ["As cut, the slab seems to have an electric field inside, from a polar cut or from charge that passes between its sides, and it wasn't relaxed. Another termination of this face needn't have one. Such a field tilts a slab's levels, and makes its energy depend on its thickness. So its figures are unreliable, and none is given as a value."], "on_the_method": {"known_error": "None applies, since it gives no value."}}, "run_times": {"this_property": ["The learned potential PET-OMat, first guess at the structure, which DFT may not use (12 atoms): 10 s on 4 vCPUs (AMD EPYC).", "The learned potential PET-OMat, screening and relaxations of candidate slabs, 3 runs (at most 128 atoms): from 41 s (1 face) to 7.8 min (16 faces) on 16 vCPUs (AMD EPYC), summing to 10 min.", "r²SCAN relaxation in a fixed cell, 6 runs (cell with vacuum): from 23 s (24 atoms, 15 k-points, 7 steps) to 51 s (60 atoms, 9 k-points, 4 steps) on 16 vCPUs (AMD EPYC), summing to 4.1 min.", "r²SCAN single point, 13 runs: from 17 s (24 atoms, 64 k-points) to 7.6 min (120 atoms, 28 k-points, cell with vacuum) on 16 vCPUs (AMD EPYC), summing to 22 min.", "r²SCAN single point, 6 runs: from 30 s (12 atoms, 144 k-points) to 55 s (36 atoms, 6 k-points, cell with vacuum) on 4 vCPUs (AMD EPYC), summing to 3.6 min.", "r²SCAN single point with band energies, 3 runs (cell with vacuum): from 56 s (36 atoms, 28 k-points, bands at 26 k-points) to 1.8 min (60 atoms, 16 k-points, bands at 14 k-points) on 16 vCPUs (AMD EPYC), summing to 4.4 min.", "r²SCAN single point with band energies, 2 runs (12 atoms, bands at 1 k-point): 14 s (54 k-points) and 20 s (72 k-points) on 4 vCPUs (AMD EPYC).", "HSE06 single point with band energies (12 atoms, 54 k-points, bands at 8 k-points): 53 s on 16 vCPUs (AMD EPYC).", "HSE06 single point (12 atoms, 54 k-points): 88 s on 16 vCPUs (AMD EPYC).", "HSE06 single point, 3 runs (cell with vacuum): from 74 s (24 atoms, 12 k-points) to 2.8 min (36 atoms, 6 k-points) on 16 vCPUs (AMD EPYC), summing to 6.5 min.", "Together these used 13 vCPU-hours.", "These runs were for 5 cuts of its faces together."]}}